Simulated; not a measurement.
{"formula": "CaAg4F6", "space_group": "P1", "property": "effective masses", "method": {"name": "r²SCAN without spin–orbit coupling or phonons, as the bare bands' conductivity masses, averaged over each edge's carriers at 300 K", "program": "The DFT code and BoltzTraP2 26.3.1"}, "notes": ["A carrier's mass is the harmonic mean over directions.", "The distance to the next band is the least at one k-point, among the states within 0.1 eV of the edge.", "Coordinates of k are in the reciprocal axes of the conventional cell.", "The remaining notes are on the crystal's structure and ground state.", "r²SCAN puts Cu's and Ag's filled d levels too high, so such a compound's gap is typically 1 to 2 eV too narrow, and can close."], "caution": "Some of these results are doubtful; see the notes after them.", "values": {"electron_mass_mₑ": 0.58, "electron_masses_by_direction_mₑ": {"at 8° from [1−11]": 0.51, "at 12° from a": 0.57, "at 6° from [111]": 0.67}, "electron_density_of_states_mass_mₑ": 0.57, "effective_density_of_conduction_states_at_300_K_per_cm3": 1.1e+19, "conduction_bottom_at": "Γ", "distance_to_the_next_conduction_band_eV": 2.94, "hole_mass_mₑ": 8.6, "hole_masses_by_direction_mₑ": {"at 12° from [10−1]": 3.5, "at 27° from [101]": 26, "at 5° from the normal to the ac plane": 45}, "hole_density_of_states_mass_mₑ": 12, "effective_density_of_valence_states_at_300_K_per_cm3": 1e+21, "valence_top_at": "zone-boundary point k = (0, 0, 0.5)", "distance_to_the_next_valence_band_eV": 0.06}, "structure": {"cell": {"a": 3.437, "b": 6.645, "c": 7.071, "alpha": 94.15, "beta": 100.74, "gamma": 92.84}, "sites": [["Ag", "1a", 0, 0, 0], ["Ag", "1a", -0.1061, 0.3175, 0.67], ["Ag", "1a", 0.5626, 0.6066, 0.9673], ["Ag", "1a", 0.6394, 0.2778, 0.2509], ["Ca", "1a", 0.3336, 0.808, 0.514], ["F", "1a", -0.1791, 0.0037, 0.4287], ["F", "1a", 0.0619, 0.3574, 1.0188], ["F", "1a", 0.4541, 0.0646, 0.7659], ["F", "1a", 0.2067, 0.7574, 0.1833], ["F", "1a", 0.2684, 0.4583, 0.4538], ["F", "1a", 0.9, 0.7034, 0.7103]], "relaxed_in": "r²SCAN", "starting_structure": "a calculated one from the Alexandria database"}, "ground_state": {"method": "r²SCAN", "program": "dft", "energy_above_hull_meV_per_atom": 52, "magnetic_order": "none"}, "notes_on_the_results": {"notes": ["The gap of these bands, 1.11 eV, is well under HSE06's with spin–orbit coupling, 2.36, so their edges may be other states than the real ones, or have other shapes.", "The remaining notes are on the crystal's structure and ground state.", "The crystal's relaxation moved far from the starting structure."], "on_the_method": {"known_error": "We have no test on bands as narrow as its holes', whose masses depend strongly on the functional, and whose real carriers often hop as small polarons."}}, "run_times": {"this_property": ["r²SCAN single point with band energies, 5 runs (11 atoms, 72 k-points): from 13 s (bands at 176 k-points) to 26 s (bands at 320 k-points) on 16 vCPUs (AMD EPYC), summing to 93 s.", "BoltzTraP2, band interpolation and Boltzmann transport (11 atoms, 6 bands, 697 irreducible k-points): 13 s on 4 vCPUs (Intel Xeon).", "Together these used 26 vCPU-minutes."]}}